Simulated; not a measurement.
{"formula": "SrHfS3", "space_group": "Pnma", "property": "Seebeck coefficient against doping and temperature", "of": {"carriers": "electrons"}, "method": {"name": "Boltzmann equation at a constant relaxation time, on HSE06's bands with spin–orbit coupling, as our own script fitted them to its levels and r²SCAN's", "program": "The DFT code and BoltzTraP2 26.3.1", "known_error": "In our only tests with gaps over 1 eV in r²SCAN, on three oxides and TiCoSb, whose gaps reach 2.2 eV, it fell short of all 14 measured coefficients, typically by a third. Our checks add no k-points between the lines that a note describes, so a value can occasionally be off by several times what they show, above all where many bands cross near an edge, as in a supercell."}, "notes": ["Each mass is that of one parabolic band with as many electrons and the same conductivity or Seebeck coefficient.", "The values without an axis are for grains of all orientations side by side.", "While one sign of carrier conducts, the coefficient depends on how the relaxation time changes with energy, and not on its length. The second set of values has scattering in proportion to the density of states, which in doped crystals missed measurements by more, nearly always falling short, and sometimes had the wrong sign.", "The highest power factor is sought among the dopings of 10¹⁷ to 10²¹ per cm³ that give the coefficient the carriers' own sign, and leave the Fermi level within 0.5 eV of the gap.", "Doping only moves the Fermi level in the static crystal's bands, which is crude at 10²¹ per cm³. Phonon drag and polarons are left out, and whether the crystal can be so doped or so heated isn't calculated.", "The remaining notes are on the crystal's structure and ground state.", "The gap in r²SCAN is typically 20 to 30% too narrow, by our tests.", "With spin–orbit coupling a gap in r²SCAN is usually too narrow, so it needn't be nearer the real one than the gap without."], "caution": "The crystal's structure or ground state is in some doubt; see the notes after the results.", "structure": {"cell": {"a": 7.088, "b": 9.746, "c": 6.741}, "sites": [["Sr", "4c", 0.0768, 0.25, 0.4768], ["Hf", "4a", 0, 0, 0], ["S", "4c", 0.4823, 0.25, 0.5941], ["S", "8d", 0.1981, 0.548, 0.694]], "relaxed_in": "r²SCAN", "starting_structure": "a calculated one from the Materials Project"}, "values": {"net_doping_per_cm3": [1e+18, 1e+19, 1e+20, 1e+21], "seebeck_coefficient_microvolt_per_K": {"300 K": [-488, -306, -169, -45], "600 K": [-633, -436, -248, -84], "900 K": [-688, -490, -295, -115]}, "seebeck_coefficient_with_scattering_by_density_of_states_microvolt_per_K": {"300 K": [-348, -166, -68, -31], "600 K": [-506, -313, -157, -62], "900 K": [-597, -401, -221, -87]}, "seebeck_coefficient_by_axis_microvolt_per_K": {"a": {"300 K": [-488, -307, -172, -53], "600 K": [-641, -444, -257, -95], "900 K": [-699, -501, -306, -126]}, "b": {"300 K": [-488, -305, -168, -37], "600 K": [-626, -429, -241, -73], "900 K": [-677, -479, -284, -103]}, "c": {"300 K": [-487, -306, -169, -48], "600 K": [-634, -438, -251, -88], "900 K": [-691, -493, -298, -119]}}, "conductivity_over_relaxation_time_1e18_per_ohm_m_s": {"300 K": [0.059, 0.58, 5.8, 53], "600 K": [0.057, 0.56, 5.6, 51], "900 K": [0.054, 0.54, 5.4, 50]}, "conductivity_over_relaxation_time_by_axis_1e18_per_ohm_m_s": {"a": {"300 K": [0.053, 0.52, 5.2, 53], "600 K": [0.052, 0.52, 5.2, 53], "900 K": [0.052, 0.52, 5.2, 52]}, "b": {"300 K": [0.079, 0.78, 7.7, 63], "600 K": [0.074, 0.74, 7.2, 60], "900 K": [0.068, 0.68, 6.7, 57]}, "c": {"300 K": [0.046, 0.45, 4.4, 42], "600 K": [0.044, 0.44, 4.3, 41], "900 K": [0.042, 0.42, 4.2, 40]}}, "fermi_level_above_the_conduction_band_bottom_eV": {"300 K": [-0.06, 0.0, 0.09, 0.27], "600 K": [-0.21, -0.09, 0.04, 0.26], "900 K": [-0.39, -0.21, -0.02, 0.24]}, "conductivity_mass_in_electron_masses": {"300 K": [0.48, 0.48, 0.49, 0.54], "600 K": [0.5, 0.5, 0.5, 0.55], "900 K": [0.52, 0.52, 0.53, 0.57]}, "seebeck_mass_in_electron_masses": {"300 K": [0.96, 1.1, 1.6, 1.5], "600 K": [1.5, 1.5, 1.6, 1.5], "900 K": [1.5, 1.5, 1.5, 1.4]}, "highest_power_factor_over_relaxation_time_1e10_W_per_m_K2_s": {"300 K": 19, "600 K": 45, "900 K": 71}, "doping_at_that_power_factor_per_cm3": {"300 K": 2e+20, "600 K": 4e+20, "900 K": 5e+20}, "seebeck_coefficient_at_that_power_factor_microvolt_per_K": {"300 K": -124, "600 K": -150, "900 K": -160}, "gap_of_these_bands_eV": 2.22}, "ground_state": {"method": "r²SCAN", "program": "dft", "energy_above_hull_meV_per_atom": 7, "magnetic_order": "none"}, "notes_on_the_results": {"notes": ["The bands are r²SCAN's, corrected by a fit to HSE06's own levels at 35 k-points. Near the edges the fit misses a point that is left out of it by about 4 meV, on average.", "The bands have a gap of 2.22 eV, against a gap of 1.71 eV in r²SCAN with spin–orbit coupling.", "Within 0.3 eV of their bottom, the conduction bands have minima at Γ (one valley), at Γ (one valley, 0.05 eV higher), at the zone-boundary point k = (0.5, 0, 0.5) (one valley, 0.12 eV higher) and at Γ (one valley, 0.24 eV higher). Here k is in the reciprocal axes of the conventional cell. Valleys with a barrier of under 15 meV between them count as one. Where two bands cross, the interpolation can make the crossing look like a valley.", "The sums count the calculated bands' states within 1.2 eV of the band edges, with BoltzTraP2's limit on the Fermi function's argument (fd._FD_XMAX) set to 60. For the second set, our script finds the mean squared velocity at each energy in bins of 0.005 meV, on up to eight randomly shifted k-meshes.", "BoltzTraP2 interpolated the bands from 590 k-points that symmetry leaves distinct, and misses further points near the edges by about 1 meV. The crystal's lattice planes lie up to 9.7 Å apart, so each k-point near a band edge was put on a line of 12 across the zone, at right angles to those planes. As a check, the sums were repeated with lines of half as many, and with a Fourier series that is smoother from one line to the next, each time with other random shifts. That changes the given tables of Seebeck coefficients and conductivities by 3% or less, with a coefficient's size taken as at least 86 μV/K and at most 500.", "The remaining notes are on the crystal's structure and ground state.", "The crystal lies 7 meV per atom above another structure of this formula, one from OQMD in space group Pnma too but with its atoms arranged differently."]}, "run_times": {"this_property": ["r²SCAN+SOC single point with band energies, 6 runs (20 atoms, 24 k-points): from 22 s (bands at 5 k-points) to 80 s (bands at 47 k-points) on 16 vCPUs (AMD EPYC), summing to 5.3 min.", "Gaussian-process model of a hybrid's correction to the bands, 3 runs: 2 s each on 4 vCPUs (AMD EPYC), summing to 6 s.", "HSE06+SOC single point with band energies, 4 runs (20 atoms, 8 k-points, light settings): from 80 s (bands at 6 k-points) to 2.1 min (bands at 9 k-points) on 32 vCPUs (AMD EPYC), summing to 6.8 min.", "r²SCAN+SOC single point with band energies, 6 runs (20 atoms, 24 k-points, bands at 62 k-points): 50 s to 4.7 min each on 16 vCPUs (Intel Xeon), summing to 15 min.", "BoltzTraP2, band interpolation and Boltzmann transport, 3 runs (20 atoms, 17 bands): from 12 s (590 irreducible k-points) to 33 s (525 irreducible k-points) on 4 vCPUs (AMD EPYC), summing to 75 s.", "BoltzTraP2, band interpolation and search for valleys (20 atoms, 17 bands, 224 irreducible k-points): 2 s on 4 vCPUs (AMD EPYC).", "Together these used 9.0 vCPU-hours."]}}